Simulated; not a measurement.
{"formula": "V2O5", "space_group": "P2_1/m", "property": "Seebeck coefficient against doping and temperature", "of": {"carriers": "electrons"}, "method": {"name": "Boltzmann equation at a constant relaxation time, on HSE06's bands with spin–orbit coupling, as our own script fitted them to its levels and r²SCAN's", "program": "The DFT code and BoltzTraP2 26.3.1"}, "notes": ["BoltzTraP2 interpolated the bands from 405 k-points that symmetry leaves distinct, and misses further points near the edges by about 1 meV.", "Each mass is that of one parabolic band with as many electrons and the same conductivity or Seebeck coefficient.", "While one sign of carrier conducts, the coefficient depends on how the relaxation time changes with energy, and not on its length. The second set of values has scattering in proportion to the density of states, which in doped crystals missed measurements by more, nearly always falling short, and sometimes had the wrong sign.", "The highest power factor is sought among the dopings of 10¹⁷ to 10²¹ per cm³ that give the coefficient the carriers' own sign, and leave the Fermi level within 0.5 eV of the gap.", "Doping only moves the Fermi level in the static crystal's bands, which is crude at 10²¹ per cm³. Phonon drag and polarons are left out, and whether the crystal can be so doped or so heated isn't calculated.", "The remaining notes are on the crystal's structure and ground state.", "The measured crystal that matches it was made under high pressure, and may be only metastable at normal pressure.", "A real form can lie above another if it is made at high pressure or temperature. DFT can also misrank two forms, as r²SCAN puts rutile above anatase, and hcp Co above bcc.", "The gap in r²SCAN+rVV10 is typically 20 to 30% too narrow, by our tests."], "caution": "Some of these results are doubtful; see the notes after them.", "structure": {"cell": {"a": 6.261, "b": 3.537, "c": 7.043, "beta": 90.46}, "sites": [["V", "2e", 0.1953, 0.25, 0.4002], ["V", "2e", 0.742, 0.25, 0.2181], ["O", "2e", 0.0369, 0.25, 0.1983], ["O", "2e", 0.261, 0.25, 0.6958], ["O", "2e", 0.4397, 0.25, 0.3242], ["O", "2e", 0.6765, 0.25, 0.0038], ["O", "2e", 0.8542, 0.25, 0.5325]], "relaxed_in": "r²SCAN+rVV10", "starting_structure": "a measured one from the Crystallography Open Database"}, "values": {"net_doping_per_cm3": [1e+18, 1e+19, 1e+20, 1e+21], "seebeck_coefficient_microvolt_per_K": {"300 K": [-589, -391, -195, -62], "600 K": [-669, -471, -276, -108], "900 K": [-719, -521, -324, -141]}, "seebeck_coefficient_with_scattering_by_density_of_states_microvolt_per_K": {"300 K": [-567, -369, -174, -22], "600 K": [-626, -428, -230, -62], "900 K": [-669, -471, -274, -95]}, "seebeck_coefficient_by_axis_microvolt_per_K": {"best conducting": {"300 K": [-589, -390, -195, -61], "600 K": [-669, -471, -275, -110], "900 K": [-721, -523, -326, -146]}, "second": {"300 K": [-590, -391, -196, -65], "600 K": [-670, -472, -277, -106], "900 K": [-714, -515, -318, -128]}, "third": {"300 K": [-565, -369, -194, -67], "600 K": [-688, -491, -298, -107], "900 K": [-728, -530, -332, -134]}}, "conductivity_over_relaxation_time_1e18_per_ohm_m_s": {"300 K": [0.025, 0.25, 2.5, 21], "600 K": [0.023, 0.23, 2.2, 20], "900 K": [0.021, 0.21, 2.0, 18]}, "conductivity_over_relaxation_time_by_axis_1e18_per_ohm_m_s": {"best conducting": {"300 K": [0.053, 0.52, 5.2, 43], "600 K": [0.048, 0.48, 4.7, 41], "900 K": [0.043, 0.43, 4.3, 39]}, "second": {"300 K": [0.022, 0.22, 2.2, 19], "600 K": [0.02, 0.2, 2.0, 18], "900 K": [0.018, 0.18, 1.8, 16]}, "third": {"300 K": [0.00017, 0.0016, 0.014, 0.2], "600 K": [0.00016, 0.0016, 0.016, 0.17], "900 K": [0.00015, 0.0015, 0.015, 0.15]}}, "fermi_level_above_the_conduction_band_bottom_eV": {"300 K": [-0.12, -0.06, 0.01, 0.16], "600 K": [-0.29, -0.17, -0.04, 0.14], "900 K": [-0.48, -0.3, -0.11, 0.12]}, "conductivity_mass_in_electron_masses": {"300 K": [1.1, 1.1, 1.1, 1.4], "600 K": [1.2, 1.2, 1.3, 1.4], "900 K": [1.4, 1.4, 1.4, 1.6]}, "seebeck_mass_in_electron_masses": {"300 K": [2.1, 2.1, 2.0, 2.1], "600 K": [2.0, 2.0, 1.9, 2.0], "900 K": [1.9, 1.9, 1.9, 1.9]}, "highest_power_factor_over_relaxation_time_1e10_W_per_m_K2_s": {"300 K": 9.6, "600 K": 24, "900 K": 37}, "doping_at_that_power_factor_per_cm3": {"300 K": 1e+20, "600 K": 6e+20, "900 K": 7e+20}, "seebeck_coefficient_at_that_power_factor_microvolt_per_K": {"300 K": -164, "600 K": -144, "900 K": -163}, "gap_of_these_bands_eV": 2.89}, "ground_state": {"method": "r²SCAN+rVV10", "program": "dft", "energy_above_hull_meV_per_atom": 16, "magnetic_order": "none"}, "notes_on_the_results": {"notes": ["The bands are r²SCAN's, corrected by a fit to HSE06's own levels at 45 k-points. Near the edges the fit misses a point that is left out of it by about 5 meV, on average.", "The bands have a gap of 2.89 eV, against a gap of 1.80 eV in r²SCAN with spin–orbit coupling.", "Within 0.3 eV of their bottom, the conduction bands have minima at the zone-boundary point k = (0, 0, 0.5) (one valley) and at Γ (one valley, 0.12 eV higher). Here k is in the reciprocal axes of the conventional cell. Valleys with a barrier of under 15 meV between them count as one.", "The values without an axis are for grains of all orientations side by side. In so low a symmetry the axes are the conductivity's principal ones, which are found anew at each doping and temperature. It can conduct under 5% as well along the third as it does at best, so the coefficient there is of little use.", "The remaining notes are on the crystal's structure and ground state.", "The crystal lies 16 meV per atom above another structure of this formula, one from our own calculations in space group P4/n."], "on_the_method": {"known_error": "In our only tests with gaps over 1 eV in r²SCAN, on three oxides and TiCoSb, whose gaps reach 2.2 eV, it fell short of all 14 measured coefficients, typically by a third."}}, "run_times": {"this_property": ["r²SCAN single point, 2 runs (14 atoms): 8 s (60 k-points) and 17 s (252 k-points) on 4 vCPUs.", "r²SCAN single point with band energies (14 atoms, 60 k-points, bands at 137 k-points): 7 s on 16 vCPUs (AMD EPYC).", "r²SCAN single point with band energies, 3 runs (14 atoms, 60 k-points): from 6 s (bands at 10 k-points) to 11 s (bands at 65 k-points) on 4 vCPUs (AMD EPYC), summing to 26 s.", "r²SCAN+SOC single point with band energies, 7 runs (14 atoms, 60 k-points): from 8 s (bands at 15 k-points) to 21 s (bands at 105 k-points) on 16 vCPUs (AMD EPYC), summing to 97 s.", "Gaussian-process model of a hybrid's correction to the bands, 3 runs: 2 s each on 4 vCPUs (AMD EPYC), summing to 6 s.", "HSE06+SOC single point with band energies, 2 runs (14 atoms, 45 k-points, light settings): 1.8 min (bands at 12 k-points) and 1.8 min (bands at 18 k-points) on 16 vCPUs (AMD EPYC).", "BoltzTraP2, band interpolation and Boltzmann transport (14 atoms, 10 bands, 405 irreducible k-points): 9 s on 4 vCPUs (AMD EPYC).", "BoltzTraP2, band interpolation and search for valleys (14 atoms, 10 bands, 405 irreducible k-points): 5 s on 4 vCPUs (AMD EPYC).", "Together these used 89 vCPU-minutes."]}}